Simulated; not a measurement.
{"material": "amorphous ZrO₂", "defect": "Ce in place of Zr", "method": "These results are calculated by density functional theory, in the hybrid HSE06 unless a key names another functional. The film is modelled by 6 periodic cells, with no surface, which were chosen from 12 for a low energy and a wide gap. First the learned potential PET-MAD-S 1.6 quenched them from the melt at about 70 K/ps, with springs to keep hot anions from pairing. r²SCAN then aged each by keeping whichever of over 100 local disturbances lowered it, and r²SCAN+rVV10 relaxed it to zero stress. Plain r²SCAN then relaxed its atoms once more. Each site is a random Zr atom of a cell. The film only relaxes about the defect, and isn't melted or annealed with it, so an impurity that was there during growth may be bonded otherwise. Our plane-wave PAW DFT code relaxed each charge at fixed volume and spin, first in r²SCAN (500 eV) from distorted starts and from the neighbouring charges' structures, and then in HSE06 (450 eV) from the best of those, at Γ. Spin–orbit coupling and zero-point motion are left out. Charged cells have Kumagai and Oba's correction, and vertical levels that of Gake et al., both in our own code, with the film's dielectric constants from perturbation theory in r²SCAN, at Γ in one to three of its cells.", "known_error": "In our tests, mostly on vacancies, H and main-group guests in oxides and nitrides, a site's thermodynamic level in HSE06 moved by 0.05 eV in VASP at the same structures (root mean square), by 0.2 in a cell four times as large, and by 0.2 with 60% more starts, which moved a mean of six sites by 0.1. Most hardly moved, and a few by 1 eV or more. Those starts moved HSE06's vertical levels by 0.4 eV, and formation energies in both HSE06 and r²SCAN by 0.2, apart from two sites in Si₃N₄. Where we compared them, HSE06's gaps of such cells lay from about 1.5 eV under measured ones (SiO₂ and AlN) to about 1 over (Nb₂O₅), so whether a level near an edge is in a real film's gap isn't settled.", "check_against_measurements": "In HSE06, eleven vertical levels in amorphous oxides were 0.9 eV from measured absorption, photoemission and detrapping energies (root mean square), which misses our bar of 0.6, though an absorption also has the attraction that these leave out. The error in a change was 1.2 eV, against 2.1 for predicting none. HSE06's thermodynamic levels in two silicate glasses failed against redox potentials in melts: under 80% of pairs were in order, and changes were worse than predicting none. A melt compensates each charge and these cells don't, and the errors follow the defect's charge, by about 1 eV for each unit.", "definitions": "A level is the Fermi level at which two relaxed charges are equal in energy, whatever barrier lies between them. A vertical level keeps the atoms of its first charge, and has no attraction between electron and hole. Each method's edges are its own highest filled and lowest empty levels of the same cell with nothing added. They can be tail states, and they and the film's own traps can lie on the miscoordinated atoms that a fast quench leaves. U is the level at which a charge gains an electron less that at which it loses one. It is given only at sites where every carrier is on or beside the defect, and the spin on the Ce changes in both steps with no bond between anions made or broken, so its mean needn't be the difference of the mean levels. A carrier counts as spread if under about half of it lies in a sphere of 15 atoms' volume. So small a cell can't hold a shallow, hydrogen-like state. A state with no unpaired electron is spin-restricted. Each method has its own state of each charge, which is the lowest that it found, except that one with a spread carrier has to be 0.7 eV lower to count, and one with a carrier trapped elsewhere 0.5 eV. Charges that weren't tried can be lower, as the film itself can trap further carriers. A bond is any contact within 0.45 Å of the covalent radii's sum that no third atom bridges at over 80°. Formation energies have the Fermi level at the method's own valence edge, and exchange atoms with fcc Ce and ω-Zr. They leave out what the glass itself gained, where undoing the defect shows a gain. If the Ce held all the change, its formal valence would be the charge plus 4. An atom's spin or share is that in its Voronoi cell.", "charges_tried": ["+1", "0", "−1"], "site": "6 of 6", "place_angstrom": [4.16, 8.17, 3.35], "bonds_of_the_Zr_that_was_there_in_r2scan": "O at 1.98, O at 2.10, O at 2.12, O at 2.13, O at 2.21, O at 2.22 Å", "the_host_cells_atoms_by_number_of_bonds_in_r2scan": {"O": {"2": 3, "3": 46, "4": 23}, "Zr": {"5": 1, "6": 15, "7": 19, "8": 1}}, "structure_before_relaxing_made_from_the_r2scan_host": {"lattice_angstrom": [[10.994, 0.081, 0.074], [0.081, 10.905, 0.126], [0.074, 0.126, 11.398]], "positions_angstrom": {"O1": [4.86, 6.27, 2.72], "O2": [1.33, 9.78, 9.16], "O3": [1.56, 4.63, 2.19], "O4": [8.63, 9.08, 5.44], "O5": [1.15, 8.59, 0.86], "O6": [3.17, 3.55, 7.18], "O7": [1.29, 1.63, 1.76], "O8": [3.25, 0.79, 4.55], "O9": [8.78, 1.88, 11.35], "O10": [1.94, 6.89, 8.3], "O11": [4.23, 0.2, 7.14], "O12": [4.74, 4.0, 4.58], "O13": [1.36, 8.25, 5.72], "O14": [10.68, 7.02, 3.38], "O15": [9.12, 9.49, 0.29], "O16": [6.85, 5.17, 5.95], "O17": [9.93, 2.84, 2.06], "O18": [4.96, 5.86, 8.53], "O19": [7.55, 9.6, 9.31], "O20": [2.74, 5.62, 5.71], "O21": [7.05, 10.8, 6.62], "O22": [7.15, 7.21, 10.56], "O23": [6.08, 8.7, 4.34], "O24": [2.41, 1.27, 8.63], "O25": [8.53, 10.79, 3.04], "O26": [8.61, 3.41, 7.22], "O27": [5.68, 0.13, 3.44], "O28": [7.58, 5.42, 1.07], "O29": [0.25, 1.06, 4.26], "O30": [7.29, 3.99, 10.38], "O31": [9.87, 10.48, 9.27], "O32": [3.7, 9.11, 5.3], "O33": [3.99, 8.4, 8.26], "O34": [10.1, 6.32, 1.08], "O35": [4.88, 6.81, 5.82], "O36": [9.74, 4.17, 11.08], "O37": [2.22, 6.03, 0.09], "O38": [5.79, 3.35, 7.77], "O39": [5.4, 1.76, 5.48], "O40": [8.26, 4.4, 3.23], "O41": [3.13, 10.69, 11.05], "O42": [10.56, 3.95, 4.82], "O43": [4.65, 7.76, 10.76], "O44": [3.84, 3.52, 2.21], "O45": [0.65, 4.57, 8.17], "O46": [1.56, 3.14, 10.99], "O47": [7.77, 1.54, 8.84], "O48": [0.28, 0.12, 0.01], "O49": [0.97, 2.34, 6.91], "O50": [8.19, 2.13, 5.07], "O51": [9.76, 0.25, 6.69], "O52": [10.43, 7.45, 10.1], "O53": [6.68, 10.76, 0.66], "O54": [9.17, 5.47, 8.89], "O55": [4.88, 5.27, 11.4], "O56": [10.93, 6.08, 6.26], "O57": [7.51, 7.74, 2.2], "O58": [3.2, 4.48, 9.71], "O59": [2.13, 3.36, 4.54], "O60": [9.99, 8.19, 7.39], "O61": [2.49, 6.91, 3.2], "O62": [8.65, 6.5, 4.8], "O63": [4.62, 2.54, 10.69], "O64": [10.85, 9.64, 4.29], "O65": [10.77, 2.22, 9.39], "O66": [2.59, 9.57, 2.97], "O67": [6.43, 2.47, 2.07], "O68": [5.2, 10.3, 9.78], "O69": [3.85, 0.82, 1.68], "O70": [1.78, 10.8, 6.7], "O71": [5.13, 8.7, 1.71], "O72": [6.96, 8.06, 7.41], "Zr73": [1.81, 3.17, 8.94], "Zr74": [4.86, 4.76, 6.45], "Zr75": [8.81, 6.31, 2.68], "Zr76": [0.59, 2.77, 3.28], "Zr77": [10.78, 2.15, 0.3], "Zr78": [8.27, 11.0, 10.63], "Zr79": [2.06, 10.68, 1.35], "Zr80": [8.59, 9.63, 7.56], "Zr81": [4.85, 0.69, 11.36], "Zr82": [5.99, 8.37, 9.26], "Zr83": [1.09, 4.3, 6.12], "Zr84": [8.92, 3.3, 9.26], "Zr85": [1.01, 6.73, 1.73], "Zr86": [5.31, 10.55, 5.5], "Zr87": [2.97, 1.64, 6.38], "Zr88": [1.74, 10.13, 4.79], "Zr89": [10.83, 6.56, 8.28], "Zr90": [9.38, 0.24, 4.6], "Zr91": [8.58, 4.17, 5.24], "Zr92": [4.9, 2.08, 3.3], "Zr93": [6.91, 7.29, 5.61], "Zr94": [7.09, 1.93, 6.89], "Zr95": [8.93, 6.11, 10.81], "Zr96": [6.99, 9.75, 2.47], "Zr97": [0.28, 0.51, 7.99], "Zr98": [10.95, 9.33, 10.79], "Zr99": [10.35, 7.87, 5.25], "Zr100": [8.01, 3.36, 1.32], "Zr101": [3.33, 10.3, 8.94], "Zr102": [2.94, 4.11, 0.49], "Zr103": [3.01, 7.53, 6.56], "Zr104": [3.26, 4.99, 3.58], "Zr105": [5.44, 4.09, 9.67], "Zr106": [3.37, 6.56, 9.74], "Zr107": [5.81, 6.78, 0.9], "Ce108": [4.16, 8.17, 3.35]}}, "gap_in_hse06_ev": 5.24, "gap_in_r2scan_ev": 4.07, "levels": [{"charges": "+1/0", "above_valence_edge_in_hse06_ev": 0.47, "below_conduction_edge_in_hse06_ev": 4.77, "above_valence_edge_in_r2scan_ev": -0.26, "notes_on_hse06": ["Here the spin changes on the atoms beside the Ce, and hardly on the Ce itself."]}, {"charges": "0/−1", "above_valence_edge_in_hse06_ev": 3.03, "below_conduction_edge_in_hse06_ev": 2.21, "above_valence_edge_in_r2scan_ev": 2.68}], "vertical_levels": [{"from_charge": "+1", "to_charge": "0", "above_valence_edge_in_hse06_ev": 2.11, "below_conduction_edge_in_hse06_ev": 3.13}, {"from_charge": "0", "to_charge": "−1", "above_valence_edge_in_hse06_ev": 4.16, "below_conduction_edge_in_hse06_ev": 1.08}, {"from_charge": "−1", "to_charge": "0", "above_valence_edge_in_hse06_ev": 1.91, "below_conduction_edge_in_hse06_ev": 3.33}], "states_in_hse06": [{"charge": "+1", "unpaired_electrons": 1, "carriers": "on or beside the defect", "lowest_of_the_charges_tried_at_fermi_levels": "below 0.47 eV", "formation_energy_in_r2scan_ev": 0.91, "correction_included_in_hse06_ev": 0.14, "bonds_of_the_added_Ce": "O at 2.06, O at 2.22, O at 2.22, O at 2.24, O at 2.29, O at 2.43, O at 2.85, O at 2.94 Å", "atoms_with_most_spin": [{"atom": "O1", "spin": 0.73, "from_the_added_atom_angstrom": 2.4, "bonds": "Zr at 2.23, Zr at 2.29, Ce at 2.43 Å"}, {"atom": "O61", "spin": 0.27, "from_the_added_atom_angstrom": 2.2, "bonds": "Zr at 2.11, Zr at 2.13, Ce at 2.22 Å"}], "other_minima": [{"uncorrected_energy_over_this_in_hse06_ev": -0.39, "unpaired_electrons": 1, "carriers": "some trapped elsewhere in the film"}, {"uncorrected_energy_over_this_in_hse06_ev": 0.26, "unpaired_electrons": 1}], "unpaired_electrons_tried_in_either_method": [1], "starts": {"HSE06": 3, "r²SCAN": 10}, "largest_force_ev_per_angstrom": 0.025, "relaxed_positions_of_atoms_that_moved_over_0.15_angstrom": {"O1": [4.8, 6.09, 2.67], "O23": [6.23, 8.72, 4.41], "O27": [5.51, -0.07, 3.33], "O30": [7.29, 4.08, 10.25], "O39": [5.59, 1.68, 5.31], "O61": [2.68, 6.78, 2.94], "O71": [5.25, 8.57, 1.62], "Zr104": [3.19, 4.84, 3.6], "Zr107": [5.87, 6.72, 0.75], "Ce108": [4.21, 8.34, 3.38]}}, {"charge": "0", "unpaired_electrons": 0, "lowest_of_the_charges_tried_at_fermi_levels": "above 0.47 eV and below 3.03 eV", "formation_energy_in_r2scan_ev": 0.65, "bonds_of_the_added_Ce": "O at 2.07, O at 2.20, O at 2.23, O at 2.27, O at 2.33, O at 2.36, O at 2.88 Å", "unpaired_electrons_tried_in_either_method": [0], "starts": {"HSE06": 2, "r²SCAN": 7}, "largest_force_ev_per_angstrom": 0.018, "relaxed_positions_of_atoms_that_moved_over_0.15_angstrom": {"O1": [4.83, 6.17, 2.6], "O27": [5.58, 0.05, 3.37], "O63": [4.71, 2.44, 10.6]}}, {"charge": "−1", "unpaired_electrons": 1, "carriers": "on or beside the defect", "lowest_of_the_charges_tried_at_fermi_levels": "above 3.03 eV", "formation_energy_in_r2scan_ev": 3.33, "correction_included_in_hse06_ev": 0.01, "bonds_of_the_added_Ce": "O at 2.23, O at 2.29, O at 2.34, O at 2.37, O at 2.40, O at 2.46, O at 2.94, O at 3.13 Å", "atoms_with_most_spin": [{"atom": "Ce108", "spin": 0.98}], "unpaired_electrons_tried_in_either_method": [1], "starts": {"HSE06": 1, "r²SCAN": 7}, "largest_force_ev_per_angstrom": 0.034, "relaxed_positions_of_atoms_that_moved_over_0.15_angstrom": {"O1": [4.8, 6.1, 2.51], "O23": [6.23, 8.8, 4.45], "O27": [5.56, 0.04, 3.37], "O32": [3.7, 9.24, 5.45], "O61": [2.36, 6.76, 3.15], "O63": [4.72, 2.42, 10.6], "O66": [2.36, 9.71, 2.99], "O71": [5.37, 8.64, 1.52]}}]}